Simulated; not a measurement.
{"formula": "Au6Sn2Si", "space_group": "P2_1/c", "property": "relaxed structure and formation energy", "method": {"name": "r²SCAN", "program": "dft", "known_error": "On alloys and other crystals with few anions or none in our tests, it missed measured formation enthalpies by 0.05 eV per atom and volumes by 1.5% on average. Its competing phases and elements may have used any of our builds. Put on one zero, their energies agreed within 0.13 meV per atom in nine of ten, but about one magnetic run in fifty ended in another state."}, "notes": ["A learned potential took the relaxation's first steps, and DFT finished it. No distortion of lower symmetry was looked for, except any that an order of spins or orbitals brings, so the crystal may be unstable against one.", "The values with spin–orbit coupling rest on a further run, with no atom moved. All the others leave it out.", "The hull is built from a list of measured and predicted phases of these elements, in the same method. Most of those were relaxed by a learned potential and then loosely by DFT, which in a few left the potential's cell as it was.", "In our tests the cohesive energies of 22 transition metals missed by 0.4 eV per atom on average, and a compound carries its elements' errors in proportion.", "The states at the Fermi level are averaged over about 0.1 eV.", "A label such as Au1 counts that element's sites, in the structure's order.", "The formation energy is relative to fcc Au, grey Sn and diamond Si.", "Our list of phases has no other structure of this formula, so none was compared.", "r²SCAN puts grey tin, the reference for Sn, about 0.1 eV per atom too far below white tin, the metal (against the real difference in Mehl et al., arXiv:2010.07168). So a metal's formation energy can be about 0.1 eV too high for each Sn atom, as our fit to measured intermetallics also finds, with a wide scatter. That changes its energy above the hull only where elemental Sn is a competing phase."], "structure": {"cell": {"a": 5.153, "b": 7.528, "c": 9.714, "beta": 105.53}, "sites": [["Au", "4e", 0.0272, 0.0726, 0.2493], ["Au", "4e", 0.1206, 0.6753, 0.9967], ["Au", "4e", 0.371, 0.1689, 0.9404], ["Sn", "4e", 0.4624, 0.0843, 0.6721], ["Si", "2a", 0, 0, 0]], "relaxed_in": "r²SCAN", "before_relaxation": {"source": "a calculated one from the Alexandria database", "space_group": "P2_1/c", "cell": {"a": 5.195, "b": 7.645, "c": 9.781, "beta": 106.88}, "sites": [["Au", "4e", 0.0206, 0.0778, 0.2498], ["Au", "4e", 0.1166, 0.6752, 0.9959], ["Au", "4e", 0.3745, 0.1679, 0.9453], ["Sn", "4e", 0.4679, 0.0838, 0.6767], ["Si", "2a", 0, 0, 0]]}}, "values": {"formation_energy_eV_per_atom": 0.027, "energy_above_hull_meV_per_atom": 95, "cohesive_energy_eV_per_atom": 3.5, "band_gap_eV": 0.0, "states_at_fermi_level_per_eV_per_atom": 0.36, "unenhanced_sommerfeld_coefficient_mJ_per_K2_per_mol_of_atoms": 0.86, "density_g_per_cm3": 13.24, "volume_Å3_per_atom": 20.17, "magnetic_order": "none", "formation_energy_with_spin_orbit_eV_per_atom": 0.025, "band_gap_with_spin_orbit_eV": 0.0, "states_at_fermi_level_with_spin_orbit_per_eV_per_atom": 0.37, "dimensions_of_bonding": 3, "is_polar": false, "nearest_neighbours_Å": {"Au–Si": 2.45, "Au–Sn": 2.8}, "neighbours": {"Au1": "1 Si at 2.45 Å, 2 Sn at 2.80 and 3.06 Å and 5 Au at 2.88 to 2.99 Å", "Au2": "1 Si at 2.52 Å, 6 Au at 2.78 to 3.00 Å and 3 Sn (1 at 2.87, 1 at 3.09 and 1 at 3.11 Å)", "Au3": "1 Si at 2.49 Å, 5 Au at 2.78 to 3.00 Å and 2 Sn at 2.84 and 2.86 Å", "Sn": "7 Au at 2.80 to 3.11 Å", "Si": "6 Au (2 at 2.45, 2 at 2.49 and 2 at 2.52 Å)"}, "shortest_distances_of_other_pairs_Å": {"Sn–Si": 3.67, "Sn–Sn": 3.69}, "lowest_mixture_of_other_formulas": [{"formula": "Au4Si", "space_group": "I-42m", "share_of_atoms": 0.556, "formation_energy_eV_per_atom": -0.019, "structure_is_from": "OQMD"}, {"formula": "AuSn", "space_group": "P6_3/mmc", "share_of_atoms": 0.444, "formation_energy_eV_per_atom": -0.13, "structure_is_from": "the Materials Project"}], "energy_above_that_mixture_meV_per_atom": 95}, "notes_on_the_results": {"notes": ["No lower state came from starting with parallel spins."]}, "run_times": {"relaxation_and_ground_state": ["The learned potential PET-MAD, first guess at the structure, which DFT may not use (18 atoms): 10 s on 4 vCPUs (Intel Xeon).", "r²SCAN single point (18 atoms, 36 k-points, spin-polarised): 23 s on 4 vCPUs (AMD EPYC).", "r²SCAN single point, 4 runs (18 atoms): from 7 s (90 k-points, light settings) to 29 s (90 k-points, spin-polarised, light settings) on 16 vCPUs, summing to 58 s.", "r²SCAN relaxation (18 atoms, 108 k-points, 6 steps): 16 s on 16 vCPUs (AMD EPYC).", "r²SCAN single point with band energies (18 atoms, 140 k-points, bands at 208 k-points): 25 s on 16 vCPUs (AMD EPYC).", "r²SCAN single point with density of states (18 atoms, 48 k-points, 384-point k-mesh for the density of states): 14 s on 16 vCPUs (AMD EPYC).", "r²SCAN+SOC single point with density of states (18 atoms, 48 k-points, 384-point k-mesh for the density of states): 54 s on 16 vCPUs (AMD EPYC).", "Together these used 47 vCPU-minutes."]}}